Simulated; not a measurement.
{"step": "Ti(CH3)Cl3* + H* → Ti(CH3)Cl2* + HCl*", "face": "γ-TiAl(110)", "about": "Part of a network of reactions for the thermal atomic layer deposition of TiAl on itself. The slab was cut from the crystal at rev-vdW-DF2's lattice (a = 2.808, c = 4.064 Å), and is 8.4 Å thick, with its lowest 57% of atoms held and Al outermost. Its indices are those of the usual four-atom cell, whose a is √2 times that one. In rev-vdW-DF2 it had the lowest surface energy, by only 1 to 3%, of 8 endings of 5 low-index faces that aren't polar, each in its smallest cell, at chemical potentials midway between those of the film's equilibria with its two neighbouring solids. In rev-vdW-DF2's tests of this slab with Cl, CO and an adatom, a finer k-mesh than the energies' moved an energy of adsorption by up to 0.02 eV (1.3%), a wider cell (where the site was the same) by 0.02 eV (1.4%), and more held layers by 0.09 eV (6.0%), where the percentages are of those energies' mean size. The film is taken to be this form of the crystal, though it may grow in another, or be amorphous. The clean slab has no moment in rev-vdW-DF2, but r²SCAN+rVV10 has a magnetic state that is 5 meV an atom lower, which isn't used.", "method": "Plane-wave PAW DFT in our DFT code. rev-vdW-DF2 made the structures and vibrations, from starts that learned potentials proposed, and r²SCAN+rVV10, optB88-vdW and RPBE are single points on those structures. optB88-vdW is close kin to rev-vdW-DF2, so their agreement shows little, and RPBE has no dispersion, so it binds large fragments too weakly. A star marks what is adsorbed. Each fragment is alone in its cell on a clean face, where a film that grows is crowded and rough. Energies are electronic, with no zero-point energy unless they say so. The slab is Al48Ti36, with its lowest 48 atoms held, in a cell of 1.37 nm² by 25 Å, with a dipole correction. Its k-mesh is 2×2 shifted for structures and 3×3 for energies, which are extrapolated from a Gaussian smearing of 0.2 eV. Each energy had a search for lower electronic states. rev-vdW-DF2's also tested for a magnet, and the other methods have spin only where it found one. Wavenumbers are with the slab held still, so by the reduced mass the stretch of a bond to one of its atoms is too low, by up to about half where that atom is much the lighter. Reactants and products are each at their lowest found, and apart, from runs that aren't among those timed here. For a metal complex that any cycle doses, a whole silane, H2, O2, O3 and N2O, that is only among the forms in which it lands from the gas. Atoms count as bonded within 1.22 times the sum of their covalent radii plus 0.1 Å, and hollows of different stacking aren't told apart.", "search": "The learned potential PET-MAD began 18 scans and 40 guesses with the bonds half made, and refined the lowest, which it also tried at 24 other places. Another learned potential climbed from 32 copies of the lowest tops. DFT tried 3 of the lowest paths, and a lower one may exist. Moves between sites and conformers are taken to be faster than the step. One calculator jumped between all these structures, which is the likely cause of any warning on its trajectory's energy.", "known_errors": ["Against 15 barriers of small molecules on Ru, Rh, Ir and NiAl, derived from measurements (three are those of functionals that match molecular beams, one of them RPBE), the mean absolute error was 0.41 eV (46% of the mean size) in rev-vdW-DF2, 0.50 (55%) in r²SCAN+rVV10, 0.35 (39%) in optB88-vdW and 0.16 (18%) in RPBE. On average rev-vdW-DF2 put the 7 from the gas 0.56 eV (77%) too low, the 5 splittings on the surface 0.29 eV (31%) too low and the 3 recombinations 0.28 eV (22%) too high. In rev-vdW-DF2, 29 differences between them of over 0.2 eV (0.87 on average) were 58% off, and 86% had the right sign. So rev-vdW-DF2 missed our pass mark (0.2 eV and 25%, with differences under 50% off and 85% right in sign). RPBE met it. Trends between faces are barely tested. No measured case had a halogen, a precursor or a large ligand, or was on Mo or a silicide.", "In all 26 whole reactions that were checked against tabulated enthalpies (of metal halides, carbonyls and RuO₄), all four methods put the way from the gaseous precursor to the film too far uphill, by a mean 1.6 to 1.9 eV a molecule (47% to 57% of the mean size). Their spread doesn't show this error, and how it's shared among the steps is unknown.", "A random 162 steps were searched again on PET-MAD alone, about three times as hard and from another seed. In rev-vdW-DF2 its top was over 0.1 eV lower (about 14% of a typical barrier) in 24, and that much higher in 11. Only 10 of the lower ones were converged saddles that lead to the products, and those were at most 0.5 eV lower.", "As a test of the program alone, VASP made r²SCAN+rVV10 single points on the same structures for 1099 steps of smaller fragments without spin. Its barriers differed from our DFT code's by a mean 0.004 eV (0.6% of their mean size), and by at most 0.03."], "outcome": "The top is a saddle that was converged on DFT's forces, with a negative curvature along its mode. DFT relaxations from its two sides gave the structures before and after it. Those could stop at 0.05 eV/Å, so either may be a shelf and no true minimum.", "top_above_the_reactants_eV": {"rev-vdW-DF2": 2.23, "r²SCAN+rVV10": 2.43, "optB88-vdW": 2.28, "RPBE": 2.04, "range": "0.39 eV, 17% of their mean size (0.20 eV without RPBE)"}, "reaction_energy_eV": {"rev-vdW-DF2": 2.13, "r²SCAN+rVV10": 2.32, "optB88-vdW": 2.16, "RPBE": 1.74, "range": "0.58 eV, 28% of their mean size (0.19 eV without RPBE)", "signs": "agree"}, "rates": {"about": "By transition-state theory, at kT/h over the highest in free energy of the top and the two sides, with no tunnelling, diffusion or count of equivalent paths. Where two fragments meet, a constant is per site, and is to be multiplied by both coverages. The adsorbate's atoms vibrate harmonically on a rigid slab, with imaginary modes and those under 50 cm⁻¹ raised to that, which understates the entropy of what is loosely bound.", "°C": [200, 300, 400], "forward": {"rev-vdW-DF2_zero_point_change_to_the_top_eV": -0.13, "rev-vdW-DF2_prefactor_over_the_top_at_300_°C_per_s": "1.0e+14", "log10_rate_constant_per_s": {"rev-vdW-DF2": [-8.5, -4.5, -1.7], "r²SCAN+rVV10": [-10.6, -6.2, -3.1], "optB88-vdW": [-9.1, -4.9, -2.0], "RPBE": [-6.5, -2.8, -0.2], "range": [4.1, 3.4, 2.9], "range_without_RPBE": [2.1, 1.7, 1.4]}}, "backward": {"rev-vdW-DF2_zero_point_change_to_the_top_eV": -0.1, "rev-vdW-DF2_prefactor_over_the_top_at_300_°C_per_s": "8.7e+11", "log10_rate_constant_per_s": {"rev-vdW-DF2": [11.8, 11.9, 11.9], "r²SCAN+rVV10": [11.8, 11.8, 11.9], "optB88-vdW": [11.7, 11.7, 11.8], "RPBE": [9.8, 10.2, 10.4], "range": [2.0, 1.7, 1.5], "range_without_RPBE": [0.1, 0.2, 0.1]}}}, "in_rev-vdW-DF2": {"apart": {"Ti(CH3)Cl3*": "Ti to 4 Al and 1 Ti; C to 1 Al; Cl to 1 Al (×3)", "H*": "H to 1 Al and 2 Ti", "Ti(CH3)Cl2*": "Ti to 4 Al and 1 Ti; C to 1 Al; Cl to 1 Al (×2)", "HCl*": "no bond to the slab"}, "along_the_path": {"before": {"eV_against_the_top_on_the_structures_mesh": -2.26, "parting_Ti1–Cl7_Å": 2.47, "forming_Cl7–H9_Å": 3.49, "bonded": "Ti to 4 Al and 1 Ti; C to 1 Al; Cl to 1 Al (×3); H to 1 Al and 2 Ti"}, "top": {"eV_against_the_top_on_the_structures_mesh": 0.0, "parting_Ti1–Cl7_Å": 4.17, "forming_Cl7–H9_Å": 1.51, "bonded": "Ti to 4 Al and 1 Ti; C to 1 Al; Cl to 1 Al (×2)"}, "after": {"eV_against_the_top_on_the_structures_mesh": -0.15, "parting_Ti1–Cl7_Å": 4.78, "forming_Cl7–H9_Å": 1.33, "bonded": "Ti to 4 Al and 1 Ti; C to 1 Al; Cl to 1 Al (×2)"}}, "at_the_top": {"bonds_to_the_slab_Å": {"Ti1–Ti(s)": [2.65], "Ti1–Al(s)": [2.73, 2.81, 2.89, 2.91], "C2–Al(s)": [2.16], "Cl6–Al(s)": [2.38], "Cl8–Al(s)": [2.47]}, "own_bonds_Å": {"Ti1–C2": 2.26, "C2–H3": 1.12, "C2–H4": 1.11, "C2–H5": 1.1, "Ti1–Cl6": 2.45, "Ti1–Cl8": 2.38, "Cl7–H9": 1.51}, "bader_charge_e": -1.53, "bader_charges_e": {"Ti1": 1.12, "C2": -0.73, "H3": -0.01, "H4": 0.04, "H5": 0.03, "Cl6": -0.77, "Cl7": -0.51, "Cl8": -0.75, "H9": 0.04}, "work_function_eV": {"clean": 4.29, "with_it": 4.63}, "d_band_centre_of_the_bonded_atoms_when_clean_eV": 1.13, "moment_of_the_cell_μB": 0.28, "largest_move_of_a_slab_atom_Å": 0.17, "wavenumbers_cm-1": "460i 41 56 62 80 98 141 153 158 170 198 258 268 282 289 330 415 522 570 574 629 1199 1343 1383 2807 2933 3007", "structure_Å": "Ti1 0.00 0.00 1.39; C2 1.71 -1.17 2.28; H3 1.53 -0.32 2.98; H4 2.81 -1.29 2.35; H5 1.25 -2.08 2.70; Cl6 -1.57 -1.57 2.42; Cl7 3.65 1.74 2.42; Cl8 -1.19 1.79 2.40; H9 4.13 1.62 0.99; Ti(s) -0.07 0.10 -1.25; Al(s) 2.09 -1.25 0.15; Al(s) -2.12 -1.33 0.12; Al(s) 2.06 1.52 0.01; Al(s) -2.07 1.55 0.10"}}, "doubts": ["Some of these results are doubtful; see the notes after them."], "notes_on_the_results": {"doubts": ["Ti(CH3)Cl2* has a moment, but r²SCAN+rVV10 would make the whole slab a magnet. So that method ran without spin, and its energy includes rev-vdW-DF2's change with spin, of -0.01 eV.", "Ti(CH3)Cl2* has a moment in RPBE that differs from rev-vdW-DF2's by over 2 μB, so that energy may include the slab's own magnetism.", "The top has a moment, but r²SCAN+rVV10 would make the whole slab a magnet. So that method ran without spin, and its energy includes rev-vdW-DF2's change with spin, of -0.01 eV.", "The top has a moment in RPBE that differs from rev-vdW-DF2's by over 2 μB, so that energy may include the slab's own magnetism."]}, "run_times": ["a search for a fragment's poses with the learned potential PET-MAD (92 atoms): 930 s on 16 vCPUs (AMD EPYC).", "a search for a step's saddles with the learned potential PET-MAD (93 atoms): 1,636 s on 16 vCPUs (Intel Xeon).", "rev-vdW-DF2 search for a saddle and its ends in our DFT code, with the learned potential PET-MAD choosing the steps (93 atoms): 1,128 s on 16 vCPUs (AMD EPYC).", "rev-vdW-DF2 relaxation of a slab in our DFT code (84 atoms): 24 s on 16 vCPUs (AMD EPYC).", "rev-vdW-DF2 single point on a slab in our DFT code, with a search for lower electronic states, 4 runs (84 to 93 atoms): 22 to 381 s each on 16 vCPUs (AMD EPYC, Intel Xeon).", "r²SCAN+rVV10 single point on a slab in our DFT code, with a search for lower electronic states, 2 runs (84 to 93 atoms): 85 to 170 s each on 16 vCPUs (AMD EPYC).", "optB88-vdW single point on a slab in our DFT code, with a search for lower electronic states, 2 runs (84 to 93 atoms): 35 to 251 s each on 16 vCPUs (AMD EPYC).", "RPBE single point on a slab in our DFT code, with a search for lower electronic states, 2 runs (84 to 93 atoms): 26 to 599 s each on 16 vCPUs (AMD EPYC).", "searches for saddles and their ends with a learned potential, and not DFT (93 atoms): 12 s on one shared H100.", "rev-vdW-DF2 force constants of an adsorbate by finite differences in our DFT code, 2 runs (93 atoms): 530 to 840 s each on 16 vCPUs (AMD EPYC)."]}